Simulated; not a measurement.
{"formula": "Y2O2(CN2)", "space_group": "P-3m1", "property": "pair of antisites", "of": {"defect": "N and O on each other's sites", "charge": 0}, "method": {"name": "r²SCAN supercell, relaxed in a fixed cell", "program": "our DFT code", "known_error": "It wasn't checked against measurement; in our tests larger cells changed it by up to 0.52 eV, and may change it by more where the two atoms aren't neighbours or leave their sites."}, "notes": ["Two nearby atoms of unlike elements, from among N and O, were exchanged in a supercell of 63 atoms that repeats every 10.4 Å, and all atoms were relaxed in the fixed cell.", "Only the neutral defect was calculated, though in a crystal with a gap a charged one may cost less.", "The remaining notes are on the crystal's structure and ground state.", "The gap in r²SCAN is typically 20 to 30% too narrow, by our tests."], "caution": "Some of these results are doubtful; see the notes after them.", "values": {"energy_to_exchange_two_nearby_atoms_eV": 3.19}, "structure": {"cell": {"a": 3.708, "c": 8.18}, "sites": [["Y", "2d", "1/3", "2/3", 0.3226], ["C", "1a", 0, 0, 0], ["O", "2d", "1/3", "2/3", 0.6033], ["N", "2c", 0, 0, 0.15]], "relaxed_in": "r²SCAN", "starting_structure": "a calculated one from the Materials Project"}, "ground_state": {"method": "r²SCAN", "program": "our DFT code", "energy_above_hull_meV_per_atom": 0, "magnetic_order": "none"}, "repeats": [{"of": "a swap", "report": ["Swap, by VASP in r²SCAN, with the atoms where our DFT code left them: 3.21 eV.", "It ran on the relaxation's k-points, where it gave 3.21 eV, and takes the first calculation's correction for finer ones. Its own bands weren't checked for crowding by electrons or holes.", "The repeat keeps the first calculation's atoms and supercell, so it doesn't show whether a lower form was missed, or test the supercell's size."]}], "notes_on_the_results": {"notes": ["The pair is N–O (2.94 Å), whose exchange takes 3.19 eV.", "The mean distance to the atoms that were nearest to each site goes from 1.23 to 1.21 Å with O on N's site (1 C) and from 2.24 to 2.21 Å with N on O's site (4 Y).", "The crystal's gap in r²SCAN is 4.37 eV, and the swap leaves 6.0 electrons in it, about 0.4 eV above the valence band.", "A learned potential (PET-OMat) gave DFT its first guess, and found no other low minimum by pushing the atoms around this pair, leaving aside any in which it goes back. The relaxation kept any symmetry that the pair has, which may be all that stops its atoms from going back."]}, "run_times": {"this_property": ["The learned potential PET-OMat, relaxations of a supercell with an antisite pair (63 atoms, 1 defect position): 76 s on 16 vCPUs (AMD EPYC).", "Our DFT code, r²SCAN relaxation in a fixed cell, 2 runs (63 atoms, 9 k-points): 19 s (6 steps) and 19 s (5 steps) on 16 vCPUs (AMD EPYC).", "Our DFT code, r²SCAN single point, 3 runs (63 atoms): from 18 s (9 k-points, spin-polarised) to 24 s (3×3×3 k-mesh) on 16 vCPUs (AMD EPYC), summing to 65 s.", "Our DFT code, r²SCAN single point, 2 runs (7 atoms): 5 s (243 k-points) and 5 s (81 k-points) on 4 vCPUs (AMD EPYC).", "Together these used 48 vCPU-minutes.", "Its runs, timed or not, include those on the perfect crystal."]}}